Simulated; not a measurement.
{"formula": "CeRuSiH", "space_group": "P4/nmm", "property": "magnetic moments under pressure", "method": {"name": "r²SCAN, from cells of slightly less and more volume with the shape and atoms relaxed, at 0 K", "program": "dft", "known_error": "In our tests of r²SCAN on three strongly magnetic metals, the net moment's fall with pressure was within 12% of the measured one in two of them, but three times too small in YFe₂, and in 29 crystals whose d ln m/d ln V was 1 or more, another meta-GGA found no magnetic order in half, and typically differed by a factor of two in the rest."}, "notes": ["The remaining notes are on the crystal's structure and ground state.", "r²SCAN leaves the 4f electron of trivalent Ce at the Fermi level, which can make an insulator a metal. A partly filled 4f shell has several states in r²SCAN, and a calculation can end in one that is up to 0.1 eV per atom above the lowest.", "r²SCAN can give a metal moments that are too large, or that the real one lacks, and can choose the wrong order."], "caution": "Some of these results are doubtful; see the notes after them.", "values": {"log_moment_slope_with_log_volume": 1.31, "hydrostatic_bulk_modulus_GPa": 75.2}, "structure": {"origin_choice": 2, "cell": {"a": 4.181, "c": 7.414}, "sites": [["Ce", "2c", 0.25, 0.25, 0.3302], ["Ru", "2a", 0.75, 0.25, 0], ["Si", "2c", 0.25, 0.25, 0.8498], ["H", "2b", 0.75, 0.25, 0.5]], "relaxed_in": "r²SCAN", "starting_structure": "a calculated one from the Materials Project"}, "ground_state": {"method": "r²SCAN", "program": "dft", "energy_above_hull_meV_per_atom": 15, "magnetic_order": "antiferromagnetic"}, "notes_on_the_results": {"notes": ["With 2% less and more volume (steps of 0.02 in ln V), and the shape and atoms relaxed, in the same magnetic order, the pressure changes by +1.56 and −1.45 GPa, which is a bulk modulus of 75.2 GPa. Each 1% of volume changes a by 0.16% and c by 0.69%.", "The integral of the spin density's size, which is 0.27 μB per atom, changes by −2.80% when squeezed and by +2.44% when stretched, so d ln m/d ln V is 1.31.", "Its elastic constants didn't settle whether the structure is mechanically stable, and these results are for it with its symmetry kept."]}, "run_times": {"this_property": ["r²SCAN relaxation in a fixed cell, 7 runs (16 atoms, 336 k-points, spin-polarised): from 2.2 min (1 step) to 8.7 min (8 steps) on 16 vCPUs (AMD EPYC), summing to 33 min.", "r²SCAN relaxation in a fixed cell, 5 runs (16 atoms, 336 k-points, spin-polarised): from 5.5 min (3 steps) to 8.7 min (5 steps) on 32 vCPUs (AMD EPYC), summing to 38 min.", "Together these used 29 vCPU-hours."]}}